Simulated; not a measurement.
{"formula": "Ti", "space_group": "R-3m", "property": "electric field gradients and quadrupole couplings", "method": {"name": "r²SCAN", "program": "dft", "known_error": "In our tests on 74 crystals, 83 quadrupole couplings of various elements lay typically 10% from the measured ones, and within 25% four times in five, though small ones can be far off."}, "notes": ["The gradients are for atoms at rest. Vzz is the tensor's principal value of largest size. A coupling is the size of eQVzz/h, for the isotope's tabulated quadrupole moment Q (Stone, IAEA, INDC(NDS)-0833, 2021). A site's number counts its element's sites in the structure's order."], "caution": "The crystal's structure or ground state is in some doubt; see the notes after the results.", "values": {"sites": {"Ti1": {"Vzz_1e21_V_per_m2": 1.61, "asymmetry": 0.0, "Vzz_axis": "along c", "isotope": "49Ti", "quadrupole_coupling_size_MHz": 9.63, "highest_NQR_line_MHz": 2.06}, "Ti2": {"Vzz_1e21_V_per_m2": 1.43, "asymmetry": 0.0, "Vzz_axis": "along c", "isotope": "49Ti", "quadrupole_coupling_size_MHz": 8.55, "highest_NQR_line_MHz": 1.83}}}, "structure": {"cell": {"a": 2.927, "c": 21.057}, "sites": [["Ti", "3a", 0, 0, 0], ["Ti", "6c", 0, 0, 0.2229]], "relaxed_in": "r²SCAN", "starting_structure": "a calculated one from the Open Quantum Materials Database"}, "ground_state": {"method": "r²SCAN", "program": "dft", "energy_above_hull_meV_per_atom": 49, "magnetic_order": "none"}, "notes_on_the_results": {"notes": ["The remaining notes are on the crystal's structure and ground state.", "The crystal lies 49 meV per atom above another structure of this formula, one from the Materials Project in space group P6/mmm."]}, "run_times": {"this_property": ["r²SCAN single point with electric field gradients (3 atoms, 21,168 k-points): 13 s on 16 vCPUs (AMD EPYC).", "r²SCAN single point with electric field gradients (3 atoms, 9,216 k-points): 17 s on 4 vCPUs (AMD EPYC).", "Together these used 4.6 vCPU-minutes."]}}